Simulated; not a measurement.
{"series": "Ions by the loss of O from MoO(Me-amd)ₙ, in the gas", "what_changes": "the number of Me-amd ligands, n", "about": "These values are gathered from the members' own records, and the series may have further members that aren't given here. A pair of members is compared in the methods that have both. The methods disagree on it if two put it in opposite orders, each by more than any stated margin, and it's otherwise too close to tell if one is within that margin. Signs are counted likewise. A percentage is null where the mean size is within the margin. Agreement between methods doesn't show that they're right.", "quantities": [{"quantity": "the threshold at 0 K of dissociative attachment, with the electron on what is lost, in eV", "methods_and_checks": ["A threshold is the least energy that an electron has to bring for the parts at rest, with no barrier or resonance calculated, and a negative one means that the step gives out energy. Single points in PySCF, in a triple-zeta basis with diffuse functions (quadruple zeta for CCSD(T)), on ωB97X-D3(BJ) structures, with a shared spin–orbit shift and, unless the value is vertical, zero-point energy. A member may never have been made. Each ion has the lowest form that any start reached. Other isomers weren't searched for, and may lie lower. Thresholds of attachment aren't checked against measurements."], "members": [{"member": "e⁻ + MoO → Mo + O⁻", "ωB97M-V": 3.7, "PBE0-D3(BJ)": 3.68, "r²SCAN-D4": 3.85, "B2GP-PLYP-D3(BJ)": 4.08, "CCSD(T)": 3.94}, {"member": "e⁻ + MoO(Me-amd) → Mo(Me-amd) + O⁻", "ωB97M-V": 5.6, "PBE0-D3(BJ)": 5.61, "r²SCAN-D4": 5.75, "B2GP-PLYP-D3(BJ)": 6.02, "CCSD(T)": 5.89}, {"member": "e⁻ + MoO(Me-amd)2 → Mo(Me-amd)2 + O⁻", "ωB97M-V": 5.48, "PBE0-D3(BJ)": 5.37, "r²SCAN-D4": 5.59, "B2GP-PLYP-D3(BJ)": 5.89}], "agreement": {"margin": 0.05, "all methods": {"on_each_member's_sign": {"agree": 3, "disagree": 0}, "on_each_pair's_order": {"agree": 3, "disagree": 0}}, "PBE0-D3(BJ) against ωB97M-V": {"on_each_member's_sign": {"agree": 3, "disagree": 0}, "on_each_pair's_order": {"agree": 3, "disagree": 0}, "mean_difference": -0.04, "mean_absolute_difference_as_percent_of_the_mean_size": 0.9, "mean_absolute_difference_in_changes_between_members_as_percent_of_their_mean_size": 6.3}, "r²SCAN-D4 against ωB97M-V": {"on_each_member's_sign": {"agree": 3, "disagree": 0}, "on_each_pair's_order": {"agree": 3, "disagree": 0}, "mean_difference": 0.137, "mean_absolute_difference_as_percent_of_the_mean_size": 2.8, "mean_absolute_difference_in_changes_between_members_as_percent_of_their_mean_size": 2.1}, "B2GP-PLYP-D3(BJ) against ωB97M-V": {"on_each_member's_sign": {"agree": 3, "disagree": 0}, "on_each_pair's_order": {"agree": 3, "disagree": 0}, "mean_difference": 0.403, "mean_absolute_difference_as_percent_of_the_mean_size": 8.2, "mean_absolute_difference_in_changes_between_members_as_percent_of_their_mean_size": 2.1}, "CCSD(T) against ωB97M-V": {"on_each_member's_sign": {"agree": 2, "disagree": 0}, "on_each_pair's_order": {"agree": 1, "disagree": 0}, "mean_difference": 0.265, "mean_absolute_difference_as_percent_of_the_mean_size": 5.7, "mean_absolute_difference_in_changes_between_members_as_percent_of_their_mean_size": 2.6}}}, {"quantity": "the threshold at 0 K of dissociative ionisation, in eV", "methods_and_checks": ["A threshold is the least energy that an electron has to bring for the parts at rest, with no barrier or resonance calculated, and a negative one means that the step gives out energy. Single points in PySCF, in a triple-zeta basis with diffuse functions (quadruple zeta for CCSD(T)), on ωB97X-D3(BJ) structures, with a shared spin–orbit shift and, unless the value is vertical, zero-point energy. A member may never have been made. Each ion has the lowest form that any start reached. Other isomers weren't searched for, and may lie lower. The check that follows covers only the members that are marked as within it. On 16 measured thresholds of dissociative ionisation (of halomethanes, three hydrides and three carbonyls), ωB97M-V is off by a mean of 0.25 eV (2.1%), which passes the limit of 3% that was set beforehand, as do its trends."], "members": [{"member": "e⁻ + MoO → Mo⁺ + O + 2 e⁻", "note": "CCSD(T) is unsure, since its triples move it by 0.78 eV for this value.", "ωB97M-V": 12.08, "PBE0-D3(BJ)": 12.24, "r²SCAN-D4": 12.81, "B2GP-PLYP-D3(BJ)": 12.43, "CCSD(T)": 12.42}, {"member": "e⁻ + MoO(Me-amd) → Mo(Me-amd)⁺ + O + 2 e⁻", "note": "CCSD(T) is unsure, since its triples move it by 0.66 eV for this value.", "ωB97M-V": 12.26, "PBE0-D3(BJ)": 12.15, "r²SCAN-D4": 12.51, "B2GP-PLYP-D3(BJ)": 12.5, "CCSD(T)": 12.55}, {"member": "e⁻ + MoO(Me-amd)2 → Mo(Me-amd)2⁺ + O + 2 e⁻", "ωB97M-V": 12.4, "PBE0-D3(BJ)": 12.12, "r²SCAN-D4": 12.39, "B2GP-PLYP-D3(BJ)": 12.61}], "agreement": {"margin": 0.05, "all methods": {"on_each_member's_sign": {"agree": 3, "disagree": 0}, "on_each_pair's_order": {"agree": 0, "disagree": 3}}, "PBE0-D3(BJ) against ωB97M-V": {"on_each_member's_sign": {"agree": 3, "disagree": 0}, "on_each_pair's_order": {"agree": 0, "disagree": 2, "too_close_to_tell": 1}, "mean_difference": -0.0767, "mean_absolute_difference_as_percent_of_the_mean_size": 1.5, "mean_absolute_difference_in_changes_between_members_as_percent_of_their_mean_size": 137.5}, "r²SCAN-D4 against ωB97M-V": {"on_each_member's_sign": {"agree": 3, "disagree": 0}, "on_each_pair's_order": {"agree": 0, "disagree": 3}, "mean_difference": 0.323, "mean_absolute_difference_as_percent_of_the_mean_size": 2.7, "mean_absolute_difference_in_changes_between_members_as_percent_of_their_mean_size": 231.2}, "B2GP-PLYP-D3(BJ) against ωB97M-V": {"on_each_member's_sign": {"agree": 3, "disagree": 0}, "on_each_pair's_order": {"agree": 3, "disagree": 0}, "mean_difference": 0.267, "mean_absolute_difference_as_percent_of_the_mean_size": 2.2, "mean_absolute_difference_in_changes_between_members_as_percent_of_their_mean_size": 43.8}, "CCSD(T) against ωB97M-V": {"on_each_member's_sign": {"agree": 2, "disagree": 0}, "on_each_pair's_order": {"agree": 1, "disagree": 0}, "mean_difference": 0.315, "mean_absolute_difference_as_percent_of_the_mean_size": 2.6, "mean_absolute_difference_in_changes_between_members_as_percent_of_their_mean_size": 27.8}}}, {"quantity": "the threshold at 0 K of dissociative attachment, with the electron on what remains, in eV", "methods_and_checks": ["A threshold is the least energy that an electron has to bring for the parts at rest, with no barrier or resonance calculated, and a negative one means that the step gives out energy. Single points in PySCF, in a triple-zeta basis with diffuse functions (quadruple zeta for CCSD(T)), on ωB97X-D3(BJ) structures, with a shared spin–orbit shift and, unless the value is vertical, zero-point energy. A member may never have been made. Each ion has the lowest form that any start reached. Other isomers weren't searched for, and may lie lower. Thresholds of attachment aren't checked against measurements."], "members": [{"member": "e⁻ + MoO → Mo⁻ + O", "ωB97M-V": 4.55, "PBE0-D3(BJ)": 4.7, "r²SCAN-D4": 5.01, "B2GP-PLYP-D3(BJ)": 4.89, "CCSD(T)": 4.63}, {"member": "e⁻ + MoO(Me-amd) → Mo(Me-amd)⁻ + O", "note": "CCSD(T) is unsure, since its triples move it by 0.64 eV for this value. The quintet of Mo(Me-amd)⁻ lies too close to its septet to be sure of its spin.", "ωB97M-V": 6.63, "PBE0-D3(BJ)": 6.52, "r²SCAN-D4": 6.72, "B2GP-PLYP-D3(BJ)": 7.0, "CCSD(T)": 6.76}, {"member": "e⁻ + MoO(Me-amd)2 → Mo(Me-amd)2⁻ (rearranged) + O", "note": "Mo(Me-amd)2⁻ has 2 new Mo–C contacts at a bonding distance (2.08 Å). So this value isn't comparable with an intact ion's. In the reference determinant of B2GP-PLYP-D3(BJ), Mo(Me-amd)2⁻ is a mixture of spins (⟨S²⟩ is 1.20, against 0.75 for a pure doublet), which makes B2GP-PLYP-D3(BJ) less sure.", "ωB97M-V": 7.76, "PBE0-D3(BJ)": 7.42, "r²SCAN-D4": 7.49, "B2GP-PLYP-D3(BJ)": 7.75}], "agreement": {"margin": 0.05, "all methods": {"on_each_member's_sign": {"agree": 3, "disagree": 0}, "on_each_pair's_order": {"agree": 3, "disagree": 0}}, "PBE0-D3(BJ) against ωB97M-V": {"on_each_member's_sign": {"agree": 3, "disagree": 0}, "on_each_pair's_order": {"agree": 3, "disagree": 0}, "mean_difference": -0.1, "mean_absolute_difference_as_percent_of_the_mean_size": 3.2, "mean_absolute_difference_in_changes_between_members_as_percent_of_their_mean_size": 15.3}, "r²SCAN-D4 against ωB97M-V": {"on_each_member's_sign": {"agree": 3, "disagree": 0}, "on_each_pair's_order": {"agree": 3, "disagree": 0}, "mean_difference": 0.0933, "mean_absolute_difference_as_percent_of_the_mean_size": 4.3, "mean_absolute_difference_in_changes_between_members_as_percent_of_their_mean_size": 22.7}, "B2GP-PLYP-D3(BJ) against ωB97M-V": {"on_each_member's_sign": {"agree": 3, "disagree": 0}, "on_each_pair's_order": {"agree": 3, "disagree": 0}, "mean_difference": 0.233, "mean_absolute_difference_as_percent_of_the_mean_size": 3.8, "mean_absolute_difference_in_changes_between_members_as_percent_of_their_mean_size": 11.8}, "CCSD(T) against ωB97M-V": {"on_each_member's_sign": {"agree": 2, "disagree": 0}, "on_each_pair's_order": {"agree": 1, "disagree": 0}, "mean_difference": 0.105, "mean_absolute_difference_as_percent_of_the_mean_size": 1.9, "mean_absolute_difference_in_changes_between_members_as_percent_of_their_mean_size": 2.4}}}]}